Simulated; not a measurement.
{"molecule": "Te(iPr)F", "what": "The cross section and rate for the ionisation of fluoro(isopropyl)tellurium by electrons, with its polarisability, in the gas", "formula": "C3H7FTe", "ligands": {"iPr": "isopropyl"}, "about": "Each species is calculated as one molecule in vacuum, in its lowest form found. Molecules are chosen to fill series, and some have never been made.", "series": ["The ions of TeFX, in the gas", "The ions of Te(iPr)X, in the gas", "The ions of Te(iPr)₂₋ₙFₙ, in the gas"], "method": {"structure": "The lowest form found of the neutral, a singlet, from starts that the learned potential OrbMol-v2 proposed. It was relaxed in ωB97X-D3(BJ), in PySCF.", "cross_section": "The binary-encounter-Bethe (BEB) model of Kim and Rudd (Phys. Rev. A 50, 3954), a formula with no fitted constant, on the binding and kinetic energies of Hartree–Fock orbitals from PySCF 2.15.1. Those are in def2-TZVP. The level with the largest share (93%) of the orbital that ωB97X-D3(BJ)'s ion lacks is moved to ωB97M-V's vertical ionisation energy, as is any that lies above that, and the others keep Hartree–Fock's energies, which are often too deep. The rates depend strongly on those levels, so they're rougher than the peak. It's the total over all the ions that a collision gives, but leaves out excitation followed by autoionisation. Orbitals of like energies are listed together. Atoms beyond Ne have that basis uncontracted, and SBKJC core potentials, after Huo and Kim (Chem. Phys. Lett. 319, 576). Ionisation from those cores is left out.", "on_G₀W₀'s_levels": "The same sum, on ωB97X-D3(BJ)'s orbitals in that basis, with their binding energies from PySCF's G₀W₀ (density-fitted, by analytic continuation), and with no level moved. Each estimates a band of the photoelectron spectrum, without spin–orbit coupling, though beyond about 20 eV a real band often breaks up into satellites. Levels that DFT puts deeper than 40 eV only keep DFT's energies, and are marked so. A level's make-up is Löwdin's, in the free atoms' orbitals.", "dipole_and_polarisability": "ωB97M-V without its VV10 term, in PySCF, with all electrons in x2c-TZVPPall and diffuse functions. The polarisability is the electronic part alone, from the dipole in small static fields."}, "checks_against_measurements": ["On 13 measured peak cross sections of main-group molecules (etchants, CO2 and halides of Si, Ga, Ge and Sn), BEB on Hartree–Fock's levels is off by a mean of 1.54 Å² (20.6%), and it misses the limits that were set beforehand (20% in values, 50% in their differences, and 85% of those with the right sign). Its mean signed error is -9.8%, and its largest is 3.71 Å². Its differences between related molecules are 38% off, and 10 of the 11 that are clearly not zero have the right sign. On those 13, BEB on G₀W₀'s levels is off by 22.7%, and misses the limits too. On 7 more (alcohols, oxides of nitrogen and C2H2), which are too few to judge, the two are off by 12.5% and 20.6%, or 16.1% and 19.5% with a rough value for SiMe4.", "The rates, and the cross sections away from the peak, aren't checked.", "On 240 measured photoelectron bands up to 20 eV, of 50 small closed-shell molecules with no metal (matched in order), G₀W₀ is off by a mean of 0.24 eV (1.6%) and at most 1.0 eV, which passes the limit of 3% that was set beforehand. On 58 measured first bands of closed shells, many with heavy atoms, G₀W₀ is off by a mean of 0.15 eV (1.3%) and at most 0.5 eV, which passes the limit of 3% that was set beforehand. Radicals' aren't checked.", "On 16 measured polarisabilities (of hydrides, halides, three metallocenes and OsO4), ωB97M-V is off by a mean of 0.31 Å³ (3.6%), which passes the limit of 6% that was set beforehand, as do its trends. It had no case like this one, so this counts as unchecked."], "vertical_ionisation_energy_eV": {"ωB97M-V": 8.28, "PBE0-D3(BJ)": 8.19, "r²SCAN-D4": 8.11, "B2GP-PLYP-D3(BJ)": 8.22, "CCSD(T)": 8.31}, "Hartree–Fock_orbitals_[binding_eV,kinetic_eV,electrons]": [[8.3, 16.6, 2, "moved to the ionisation energy"], [10.8, 26.0, 2], [13.8, 32.2, 4], [15.1, 35.4, 4], [15.7, 35.6, 2], [16.7, 55.6, 2], [16.9, 77.8, 2], [17.2, 52.2, 2], [17.6, 32.0, 2], [20.9, 33.7, 2], [23.2, 28.1, 2], [25.9, 35.1, 2], [29.6, 33.9, 2], [41.6, 102.8, 2], [306.0, 435.9, 6], [714.3, 1013.4, 2]], "BEB_cross_section_Å²": {"10 eV": 0.526, "12 eV": 1.24, "15 eV": 2.42, "20 eV": 5.1, "30 eV": 9.2, "50 eV": 12.6, "70 eV": 13.3, "100 eV": 12.9, "200 eV": 10.2, "500 eV": 6.0, "1000 eV": 3.64}, "its_peak": {"eV": 73, "Å²": 13.3}, "BEB_rate_coefficient_for_Maxwellian_electrons_m³_per_s": {"kT = 2 eV": {"value": 6.3e-16, "with_the_methods'_highest_and_lowest_ionisation_energies": [6.2e-16, 6.9e-16]}, "kT = 3 eV": {"value": 3.8e-15, "with_the_methods'_highest_and_lowest_ionisation_energies": [3.8e-15, 4.1e-15]}, "kT = 5 eV": {"value": 2.1e-14, "with_the_methods'_highest_and_lowest_ionisation_energies": [2e-14, 2.1e-14]}, "kT = 10 eV": {"value": 9.6e-14, "with_the_methods'_highest_and_lowest_ionisation_energies": [9.6e-14, 9.8e-14]}}, "on_G₀W₀'s_levels": {"G₀W₀_levels_[binding_eV,kinetic_eV,electrons,make-up]": [[8.2, 19.6, 2, "90% Te 5p"], [10.5, 29.9, 2, "38% C 2p, 36% Te 5p"], [12.9, 33.4, 4, "64% C 2p, 32% H 1s"], [14.0, 50.9, 2, "42% F 2p, 22% C 2p"], [14.1, 59.1, 2, "54% F 2p, 27% C 2p"], [14.3, 48.5, 2, "38% F 2p, 34% C 2p"], [14.5, 65.5, 2, "70% F 2p"], [15.0, 38.2, 2, "51% C 2p, 21% F 2p"], [15.7, 34.1, 2, "52% C 2p, 21% H 1s"], [16.2, 29.2, 2, "62% C 2p, 22% H 1s"], [18.9, 33.1, 2, "27% C 2p, 23% H 1s"], [20.7, 26.3, 2, "43% Te 5s"], [22.9, 36.0, 2, "49% C 2s, 33% H 1s"], [25.6, 34.3, 2, "62% C 2s, 22% H 1s"], [35.4, 102.5, 2, "90% F 2s"], [280.0, 435.5, 6, "99% C 1s", "DFT's"], [672.7, 1012.9, 2, "100% F 1s", "DFT's"]], "BEB_cross_section_Å²": {"10 eV": 0.526, "12 eV": 1.26, "15 eV": 2.67, "20 eV": 5.86, "30 eV": 10.5, "50 eV": 14.1, "70 eV": 14.8, "100 eV": 14.3, "200 eV": 11.3, "500 eV": 6.6, "1000 eV": 4.0}, "its_peak": {"eV": 72, "Å²": 14.8}, "BEB_rate_coefficient_for_Maxwellian_electrons_m³_per_s": {"kT = 2 eV": 6.7e-16, "kT = 3 eV": 4.2e-15, "kT = 5 eV": 2.3e-14, "kT = 10 eV": 1.1e-13}, "agreement": "Its first level, at 8.18 eV, is 1% below ωB97M-V's vertical ionisation energy without its spin–orbit shift. Its peak is 11% above that on Hartree–Fock's levels, and its rate at kT = 3 eV is 9% above theirs."}, "in_ωB97M-V": {"dipole_moment_D": 2.9, "mean_polarisability_Å³": 11.7}, "atoms_in_ωB97X-D3(BJ)_Å": "Te 0.000 0.000 0.000; C 0.819 2.286 1.798; C -0.369 1.358 1.594; C -1.653 2.101 1.240; H 0.642 2.935 2.663; H 0.970 2.919 0.919; H 1.737 1.723 1.976; H -0.528 0.742 2.480; H -2.499 1.421 1.106; H -1.912 2.798 2.042; H -1.530 2.686 0.323; F 1.639 -0.661 0.756", "run_times": ["ωB97X-D3(BJ) relaxations of a neutral species, with its vibrations, and its single points in four functionals and with spin–orbit coupling, and its ions at that structure, its Hartree–Fock orbitals and its dipole in small fields, in PySCF (12 atoms): 589 s on 8 vCPUs (Intel Xeon).", "ωB97X-D3(BJ) single points of a neutral and its cation, with the neutral's Hartree–Fock orbitals and G0W0 levels, in PySCF (12 atoms): 58 s on 4 vCPUs (AMD EPYC)."]}